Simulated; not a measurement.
{"material": "amorphous Si₆₄Y₃₀Ti₆ oxynitride with 40% N", "family": "silicate, aluminate and oxynitride glasses", "design": {"Al": 0, "Mg": 0, "Sr": 0, "La": 0, "Y": 30, "Sc": 0, "Ta": 0, "Ti": 6, "nitrogen": 40}, "nominal_atomic_percent": {"Si": 25.18, "Y": 11.8, "Ti": 2.36, "O": 36.39, "N": 24.26}, "method": "A learned potential (a NEP fitted to r²SCAN) cooled 16 melts of about 399 atoms from 3996 K at 7 K/ps in LAMMPS. Anions were kept from pairing in the melts, and any percentage of N in the name is of the anions. The densities and neighbours are the potential's, at 300 K, over the 16 that stayed amorphous. The mean coordination counts the anions around a cation, which lie within 2.1 Å of Si, 2.55 Å of Ti and 3 Å of Y, or 0.1 Å more for nitrogen. The neighbours are counted in the same way. The rest are means over small cells, which the potential quenched faster. r²SCAN in the DFT code relaxed the atoms without spin, in a cell whose volume the potential had set, and HSE06 was run on the result. A gap lies between a cell's highest filled and lowest empty levels at Γ, so tail and defect states count. The formation energy is from the elements' crystals and O₂ and N₂ molecules, with no correction. The quench is many orders of magnitude faster than any real melt's, and the glass has no hydrogen or pores, so a deposited film may be denser or lighter. This composition may crystallise, unmix or lose nitrogen when it is really melted.", "check_against_measurements": {"summary": "This method's density was compared with 56 measurements on bulk silicate, aluminate and oxynitride glasses, of which 23 were new after the potential's last refit. It was 4% low on average and 11% low at worst, in the only glass with Ta, and a change between two glasses was off by 3.7% (root mean square). Only one glass had Ti, and every one with nitrogen also had Mg, Sr, Sc, Y or La. The number density is the same quantity over the known mean mass, so it has the same errors. No deposited film was compared, and nor was any gap, formation energy or coordination number.", "properties": {"density": {"bar": "met", "least_change_taken_as_resolved": "8%"}, "number density": {"bar": "met", "least_change_taken_as_resolved": "8%"}}}, "density_g_per_cm3": {"mean": 3.623, "standard_error": 0.008}, "atoms_per_nm3": {"mean": 78.153, "standard_error": 0.158}, "mean_coordination": {"mean": 4.822, "standard_error": 0.01}, "formation_energy_ev_per_atom": {"mean": -2.392, "standard_error": 0.008}, "r2scan_gap_ev": {"mean": 2.63, "standard_error": 0.156}, "hse06_gap_ev": {"mean": 3.736, "standard_error": 0.13}, "each_glass_density_g_per_cm3": [3.654, 3.65, 3.624, 3.599, 3.602, 3.646, 3.602, 3.655, 3.576, 3.646, 3.602, 3.579, 3.685, 3.638, 3.593, 3.619], "neighbours": {"Si": {"O": {"number": 1.887, "distance_angstrom": 1.655}, "N": {"number": 2.116, "distance_angstrom": 1.727}}, "Ti": {"O": {"number": 2.497, "distance_angstrom": 1.985}, "N": {"number": 2.437, "distance_angstrom": 2.017}}, "Y": {"O": {"number": 4.444, "distance_angstrom": 2.378}, "N": {"number": 2.103, "distance_angstrom": 2.51}}}, "small_cells": {"asked": 6, "relaxed": 6, "with_hse06": 6, "whose_relaxation_ended_early": 0, "with_crystalline_order": 0}, "run_times": ["a learned potential's quench at 7 K/ps in LAMMPS, 4 melts to a run, 4 runs (399 atoms): 4,717 to 5,906 s each on 4 vCPUs (AMD EPYC).", "a learned potential's quench of 6 small cells in LAMMPS (79 atoms): 217 s on 4 vCPUs (AMD EPYC).", "r²SCAN relaxation, 6 runs (79 to 81 atoms): 36 to 127 s each on 16 vCPUs (Intel Xeon).", "r²SCAN single point, 6 runs (79 to 81 atoms): 10 to 16 s each on 16 vCPUs (Intel Xeon).", "HSE06 single point, 6 runs (79 to 81 atoms): 19 to 43 s each on 16 vCPUs (Intel Xeon)."]}